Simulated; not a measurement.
{"formula": "RbAg3ZrSe4", "space_group": "P-43m", "property": "refractive index and optical absorption", "method": {"name": "r²SCAN+rVV10 by independent particles, moved to HSE06's gap, without excitons, local fields, phonons or spin–orbit coupling", "program": "dft", "known_error": "In our tests on 54 crystals with direct gaps over 1.2 eV, it missed the refractive index measured below the gap by 3% on average, while Abbe numbers were about a quarter too high, and absorption near the edge was often only half the measured."}, "notes": ["The onsets share the error of HSE06's gap. In our tests on nine compounds of Cu with an early transition metal, HSE06 was usually too wide, by 0.3 eV on average, and in two such oxides of Ag it was within 0.25.", "The remaining notes are on the crystal's structure and ground state.", "r²SCAN+rVV10 puts Cu's and Ag's filled d levels too high, so such a compound's gap is typically 0.6 to 1.1 eV too narrow, and can close."], "caution": "Some of these results are doubtful; see the notes after them.", "structure": {"cell": {"a": 6.521}, "sites": [["Rb", "1a", 0, 0, 0], ["Ag", "3c", 0, 0.5, 0.5], ["Zr", "1b", 0.5, 0.5, 0.5], ["Se", "4e", 0.2769, 0.2769, 0.2769]], "relaxed_in": "r²SCAN+rVV10", "starting_structure": "a calculated one from the Open Quantum Materials Database"}, "values": {"refractive_index_at_long_wavelengths": 2.27, "electronic_permittivity": 5.14, "refractive_index_at_589_nm": 2.42, "abbe_number": null, "onset_of_direct_absorption_at_1_per_μm_eV": 2.86, "onset_above_band_gap_eV": 0.75, "onset_of_direct_absorption_at_10_per_μm_eV": 3.71, "direct_absorption_at_589_nm_per_μm": 0, "efficiency_of_an_ideal_solar_cell_0.5_μm_thick_by_direct_absorption_percent": 4.3}, "ground_state": {"method": "r²SCAN+rVV10", "program": "dft", "energy_above_hull_meV_per_atom": 103, "magnetic_order": "none"}, "notes_on_the_results": {"notes": ["Every transition is moved up by 0.76 eV, which makes the least direct gap 2.85 eV, as in HSE06. The band gap in HSE06 is 2.11 eV, and without phonons nothing is absorbed between the two.", "The transition across r²SCAN+rVV10's least direct gap, at Γ, is allowed: its Kane energy 2|p|²/m is 4.49 eV, as a mean over polarisations. That is summed over the 3 transitions within about 0.03 eV of the lowest.", "Up to 10 eV, the mean ε₂, smoothed by 0.1 eV, has peaks of 11 at 4.6 eV, 6.4 at 8.0 eV and 3.3 at 9.6 eV.", "The index rises by 0.1438 from 656 to 486 nm, for an Abbe number of 9.9, which doesn't count, since with phonons the crystal would absorb some of that light across its indirect gap.", "Sunlight (AM1.5G) offers 12.3 mA/cm² above the band gap of 2.11 eV, of which a film 500 nm thick on a mirror, with no reflection at its front, absorbs 2.6 by direct transitions. With only the radiative loss of a perfect absorber with that gap, a film's efficiency would be 4.3%. With so indirect a gap a real film also absorbs with a phonon's help, as silicon does, and could be far more efficient."]}, "run_times": {"this_property": ["HSE06 single point with band energies (9 atoms, 54 k-points, bands at 2 k-points): 25 s on 16 vCPUs (Intel Xeon).", "r²SCAN+rVV10 single point with independent-particle optics (9 atoms, 54 k-points, 125 bands, k·p interpolation between the k-points): 44 s on 4 vCPUs (Intel Xeon).", "r²SCAN+rVV10 single point with independent-particle optics (9 atoms, 54 k-points, 1 k-point for the optics, 23 empty bands): 23 s on 4 vCPUs (Intel Xeon).", "Together these used 11 vCPU-minutes."]}}